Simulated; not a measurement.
{"material": "amorphous Al₆₆La₃₄ oxide", "nominal_atomic_percent": {"Al": 26.4, "La": 13.6, "O": 60.0}, "how_its_cells_were_made": "The learned potential PET-MAD-S 1.6 cooled 6 melts of about 100 atoms (starting temperature 3300 to 3900 K) at 73 to 86 K/ps, with its pressure corrected to DFT's, to 45% of their starting temperature, and then to 300 K in a few ps. VASP, in r²SCAN+rVV10 without spin, then relaxed each glass's atoms and volume at 0 K. Springs kept the hot anions from pairing. So fast a quench leaves more disorder than a real glass has, and the composition may really crystallise or unmix.", "cell": "Number 4 of 6. One cell's values scatter about the glass's.", "atoms_in_the_cell": {"Al": 27, "La": 13, "O": 60}, "structure": {"method": "A learned potential's quench, last relaxed in r²SCAN+rVV10 by our DFT code.", "cubic_cell_side_angstrom": 10.985, "positions_angstrom": {"Al": [[0.53, 0.73, 6.14], [10.17, 0.7, 0.53], [7.72, 7.75, 3.45], [8.63, 5.45, 6.42], [10.59, 1.54, 3.62], [1.0, 3.11, 0.67], [1.84, 5.75, 9.4], [4.95, 0.01, 10.68], [5.27, 9.0, 1.54], [3.72, 0.43, 2.02], [0.84, 6.59, 1.18], [4.92, 3.49, 3.25], [0.5, 8.69, 10.26], [6.14, 5.71, 4.98], [9.59, 9.55, 7.91], [7.83, 0.66, 9.49], [3.8, 5.82, 1.05], [6.99, 6.15, 9.13], [4.44, 3.76, 6.6], [7.71, 2.93, 4.68], [5.04, 0.84, 8.14], [10.48, 7.46, 4.59], [9.02, 2.4, 7.23], [2.04, 2.66, 3.57], [3.51, 6.3, 6.74], [8.95, 10.05, 4.92], [2.06, 6.05, 3.76]], "La": [[6.53, 8.55, 7.03], [4.53, 3.19, 10.24], [6.83, 5.4, 1.28], [1.52, 0.68, 9.16], [2.03, 8.96, 6.75], [5.29, 0.75, 4.94], [8.23, 8.58, 10.75], [3.82, 8.1, 9.69], [9.93, 4.62, 2.82], [0.73, 4.2, 6.55], [0.57, 9.6, 2.69], [7.21, 0.5, 2.08], [9.47, 4.14, 9.93]], "O": [[8.09, 10.11, 8.7], [8.51, 0.34, 0.09], [10.72, 2.2, 10.82], [1.01, 1.93, 4.78], [3.8, 9.89, 0.7], [9.96, 0.51, 2.27], [0.42, 4.85, 0.84], [10.77, 2.07, 7.06], [2.93, 4.49, 7.04], [0.63, 4.6, 8.94], [2.36, 2.53, 10.76], [1.87, 4.35, 4.06], [8.85, 9.11, 6.39], [3.35, 5.45, 10.34], [3.64, 2.14, 3.02], [9.24, 8.58, 3.86], [6.95, 8.53, 2.11], [1.45, 7.1, 10.53], [10.78, 8.06, 0.96], [2.69, 6.74, 5.22], [8.52, 3.91, 1.14], [2.2, 0.32, 6.68], [4.58, 4.26, 1.45], [4.69, 2.49, 7.77], [10.05, 6.07, 5.56], [0.25, 10.44, 10.92], [8.27, 6.29, 10.39], [4.73, 3.05, 5.06], [4.9, 1.29, 0.9], [7.6, 4.66, 5.17], [7.47, 10.73, 4.28], [10.94, 10.53, 7.47], [5.02, 10.41, 2.87], [1.84, 9.31, 9.19], [0.38, 6.65, 3.22], [8.35, 6.26, 2.8], [6.23, 7.74, 9.29], [8.63, 2.05, 8.88], [5.49, 10.73, 6.91], [4.25, 7.96, 7.18], [5.45, 5.18, 3.5], [3.87, 0.12, 9.25], [2.47, 6.36, 2.04], [10.34, 0.15, 4.81], [2.14, 0.07, 2.67], [6.53, 2.51, 3.36], [10.1, 8.44, 9.18], [0.66, 8.68, 4.94], [7.68, 6.36, 7.53], [9.3, 4.14, 7.34], [2.3, 6.74, 8.04], [5.13, 5.44, 6.41], [6.75, 7.36, 4.87], [9.33, 2.72, 4.01], [0.7, 2.59, 2.36], [6.22, 9.88, 0.21], [6.25, 4.74, 9.82], [4.81, 7.29, 0.98], [6.12, 1.02, 9.55], [7.71, 1.99, 6.13]]}}, "density": {"method": "The volume that VASP's r²SCAN+rVV10 gave after the learned potential's quench.", "known_error": "It was 4% from the measured density (root mean square) in 45 oxide glasses and dense films.", "g_per_cm3": 4.38}, "thermal_conductivity": {"method": "Calculated by the harmonic theory of Allen and Feldman, in r²SCAN+rVV10 without spin, by our plane-wave PAW DFT code. That relaxed the cell's atoms again at its volume, to 0.003 eV/Å, and found its force constants by perturbation theory, at 500 eV and Γ. They were interpolated to 4×4×4 wavevectors, with the long-ranged forces of the Born charges. A mode's diffusivity sums its couplings to the others by the heat flux, and we gave that sum's delta function a Gaussian's standard deviation of 1.2 meV, which is four spacings of the lower half of the modes. The modes have Bose–Einstein statistics, and the structure is frozen at every temperature. Anharmonicity, the long free paths of sound waves, any electrons' heat and a film's interfaces are left out.", "known_error": "It usually reads low, and it failed its check on films. For about 55 bulk oxide glasses at room temperature, it gave a median 0.8 of the measured value, and 0.65 to 1.1 for eight in ten. About a quarter of those were measured as diffusivities, which we multiplied by our own heat capacities. For 19 oxide and nitride films the median was 0.8 too, but that range was 0.5 to 1.6, and it predicted the changes between one laboratory's films no better than assuming none. In–Zn and In–Ga–Zn oxides read 0.45 to 0.75, and no oxide of Hf or Zr could be checked. Other temperatures are nearly unchecked, and the cold values can be much lower still, as Si₃N₄'s was at 100 K.", "at_300_k_w_per_m_k": 0.896, "along_x_y_and_z_at_300_k_w_per_m_k": [0.808, 0.94, 0.942], "by_temperature_w_per_m_k": {"100 K": 0.392, "150 K": 0.581, "200 K": 0.722, "250 K": 0.823, "300 K": 0.896, "400 K": 0.99, "500 K": 1.04, "600 K": 1.07}}, "dielectric_response": {"method": "Perturbation theory in r²SCAN+rVV10 by our DFT code, on a shifted 2×2×2 mesh, with the ions' part from the harmonic modes at Γ. One soft mode can dominate that part in a cell.", "known_error": "These weren't themselves checked against measurements. In 356 oxide cells both constants were a median 2% above those of a method in VASP, whose static constant erred by about 25% against measured oxides. That one was 1.6 to 1.8 times too high for five of nine films with much La or Zr, and only 0.4 to 0.6 of the four highest measured constants, those of Nb₂O₅, SrTa₂O₆, LaLuO₃ and a bismuth borate.", "electronic_dielectric_constant": 3.28, "static_dielectric_constant": 13.2, "mean_born_charges_e": {"Al": 2.7, "La": 3.93, "O": -2.07}}, "run_times": ["r²SCAN+rVV10 relaxation, perturbation theory with a field and Allen–Feldman sums in our DFT code (100 atoms): 485 s on 16 vCPUs (AMD EPYC)."]}